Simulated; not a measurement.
{"reaction": "[GeCl₂(OH)₂(H₂O)] + 2 H⁺ + 2 e⁻ ⇌ [GeCl₂(H₂O)] + 2 H₂O", "what": "Reduction of Ge(IV) with 2 × chloride, at a net charge of 0, to Ge(II), with a proton for each electron", "ligand": {"name": "chloride", "as_a_neutral_molecule": "HCl", "SMILES_without_its_movable_protons,_and_with_its_donors_numbered": "[Cl-:1]"}, "about": "An equilibrium in water at 25 °C and infinite dilution, of the sort that decides what wet etches, cleans and polishes dissolve and keep in solution. A complex here has one central atom, and is given in its lowest form found, with whatever number of bound waters that has. Ions and ligands are crossed to fill series, so many of these species would really precipitate, polymerise or react further, or form too slowly to be seen, and none of that is considered.", "series": ["Reduction of M(IV) with 2 × chloride, at a net charge of 0, to M(II), with a proton for each electron", "Reduction of Ge(IV) with 2 × L, at a net charge of 0, to Ge(II), with a proton for each electron", "Reduction of Ge(IV) with n × chloride, at a net charge of 0, to Ge(II), with a proton for each electron", "Reduction of Ge(IV) with 2 × chloride, at a net charge of q, to Ge(II), with a proton for each electron"], "method": {"solvent": "There are two models of the water, both inside a continuum. The fuller one gives each solute 12 explicit outer waters, beyond any that are bound to its centre. The other has no outer waters. The continuum has no hydrogen bonds, and hydrates small or highly charged ions too weakly, so without outer waters a reaction that neutralises charge is often too favourable by many powers of ten.", "structures": "The learned potential OrbMol-v2, with a cheap continuum and corrections from DFT, searched the number of bound waters, the donors, the protons' places, the shape and the conformation. The lowest forms were then relaxed in B3LYP-D4 by PySCF, in C-PCM water with SMD's radii, with def2-SVP on H to F, def2-TZVP on heavier atoms (less the main groups' f functions), and diffuse functions on N, chalcogens and halogens. They were ranked by their free energy in ωB97M-V, the main method, less 8 kJ/mol for each bound water, which is our estimate of its gain from outer waters. The lowest was given outer waters, as were any close second and any likely form with one or two more bound waters, which may last only among outer ones. The lowest of those was then taken, by that method and the potential's vibrations, or by DFT's own where those were in doubt. It's used in every method. The model with no outer waters uses the form from which that cluster was begun, which needn't be its own lowest. Except under its clusters, a species is described below as it is with no outer waters.", "outer_waters": "The learned potential searched about 250 arrangements of the outer waters on that form, and B3LYP-D4 relaxed the whole of the likeliest cluster in which the solute keeps its protons and ligands. Its vibrations are from one-sided differences of DFT's forces, less the potential's estimate of their anharmonic error. A solute X has the chemical potential of X(H₂O)₁₂, less that of (H₂O)₁₂ at a twelfth of the liquid's concentration. One minimum so stands for the liquid's many arrangements. Bound waters may come off as it relaxes, which leaves more than 12 outer ones, and those further ones are subtracted at water's own chemical potential. The solute's conformation isn't searched again among the waters, so it may keep an inner hydrogen bond that they would really open. A free ligand, or an ion with only water's ligands, usually has the mean of two or three independent searches. Any CCSD(T) value with outer waters is ωB97M-V's, plus what CCSD(T) changes in the reaction without them, in which each proton is for this counted as H₃O⁺ less H₂O. There is none if a species has another form among the waters.", "free_energies": "All methods share the terms for nuclear motion: a rigid rotor with B3LYP-D4's unscaled harmonic vibrations, from differences of its forces, with Grimme's free-rotor entropy for modes under about 100 cm⁻¹. Small imaginary wavenumbers, which waters' nearly free turns often give, count as real. The terms include the spin's multiplicity and the symmetry number, which for a complex and its clusters is that of its donors on the nearest ideal polyhedron, halved if it's chiral and its ligand isn't. A linear complex has the whole molecule's, if that is larger. Other forms, conformers and orbital degeneracy aren't counted. Solutes are at 1 mol/L, and water is the pure liquid.", "energies": "Final energies are single points by PySCF, in the def2-TZVPD basis with density fitting, in SMD's continuum of water at 25 °C, with SMD18's radii for Br and I and at least 2 Å for each metal. Elements past Kr have def2's scalar-relativistic core potentials, and there is no other relativity, no spin–orbit coupling and no counterpoise correction. The second continuum is C-PCM, with 1.2 times the van der Waals radii (1.32 Å for H, and at least 2.4 Å for metals) and no surface tensions. The values in a vacuum are on the same structures. There most ions with two or more negative charges don't bind their last electrons, which only the basis holds in. CCSD(T) is a composite estimate of its basis limit in a vacuum, with ωB97M-V's solvation energy added: Hartree–Fock in quadruple zeta, MP2's correlation extrapolated from triple and quadruple zeta (both by PySCF), and Psi4's DLPNO-CCSD(T) less its local MP2 in triple zeta, with its normal cut-offs, but for a tight one on pairs and looser ones on triples. The bases are jun-cc-pV(n+d)Z for H, B to F and Al to Cl, cc-pwCVnZ for the d block, and aug-cc-pwCVnZ less its highest diffuse shell for the heavier p block, with core potentials from Cu on. The d block's outer cores and the heavier p block's d shells are correlated, and other cores are frozen. On 14 small reactions of ours, the local approximation was 0.014 eV (0.6% of their mean size) from canonical CCSD(T) on average, and at most 0.04 eV (3%), and bound every complex a little too weakly.", "water": "With outer waters, a water molecule's chemical potential is the step from (H₂O)₁₂ to (H₂O)₁₃, by the means of about 16 searches of each. Without them, it's that of one molecule in the continuum, at 55.34 mol/L.", "electrons": "The electron is at the standard hydrogen electrode, with H₂ gas at 1 bar calculated in the same method.", "properties": "Charges, spins and Wiberg's bond orders are of ωB97M-V's orbitals in SMD, in intrinsic atomic orbitals that are built on the free atoms' Hartree–Fock orbitals. The frontier levels are that calculation's too, where the lowest empty one is often a diffuse state, and the dipole is about the centre of mass.", "tests": "Of 464 species that were searched again with twice the starts, 13 came out over 14 kJ/mol lower with outer waters, which is 2.5 powers of ten in a constant, and 13 as much higher. The largest fall was 25 kJ/mol. Of 925 searches of outer waters on ions that had several, 1 ended over 25 kJ/mol above their middle one, or the lower of two. Such a stray is left out, but wouldn't be noticed in a complex with a ligand, which nearly always has only one. In 189 reactions with no outer waters, ωB97M-V/def2-QZVPPD was 2.9 kJ/mol from the main method on average (4.2% of their free energies' mean size). In 189 reactions with no outer waters, ωB97M-V by Psi4 was 0.9 kJ/mol from the main method on average (1.3% of their free energies' mean size).", "runs": "The runs below include those on rival forms, whose warnings needn't apply to the forms that are used."}, "results": [{"model": "with 12 outer waters", "equation": "[GeCl₂(OH)₂(H₂O)] + 2 H⁺ + 2 e⁻ ⇌ [GeCl₂(H₂O)] + 2 H₂O", "known_error": "Against 76 potentials that were measured, or follow from measured constants, ωB97M-V's values with 12 outer waters were 0.20 V off on average (34% of their mean size), with a mean error of +0.12. The other methods' average misses were: PBE0-D3(BJ) 0.19, r²SCAN-D4 0.31, CCSD(T) 0.08 (on 12). Between like-charged cases that differ only in the ion or the ligand, the 104 changes were off by 35% of their measured mean size, and 96% of the 83 of 0.2 V or more had the right sign. Within one oxidation state, the 46 changes were off by 14% of their measured mean size, and 100% of the 35 of 0.2 V or more had the right sign. The check of ωB97M-V, whose marks were 0.3 V, 50% and 85%, was passed. For the 4 with this case's charges, the mean error was +0.08. For the 6 with this ligand, the mean error was +0.02, with a standard deviation of 0.19. Too few have this ion to give an error for those.", "scatter": "Independent searches of one solute's outer waters scatter by about 6 kJ/mol, which here is a standard deviation of about 0.04 in the value.", "standard potential against the hydrogen electrode, in V": {"ωB97M-V": -0.08, "PBE0-D3(BJ)": -0.01, "r²SCAN-D4": -0.16, "CCSD(T)": 0.01}, "agreement": "The 4 methods differ in sign, and span 0.17. They share the structures and the model of the water, whose errors aren't in that spread."}, {"model": "with no outer waters", "equation": "[GeCl₂(OH)₂(H₂O)] + 2 H⁺ + 2 e⁻ ⇌ [GeCl₂(H₂O)] + 2 H₂O", "known_error": "Against 76 potentials that were measured, or follow from measured constants, ωB97M-V's values with no outer waters were 0.47 V off on average (83% of their mean size), with a mean error of +0.43. The other methods' average misses were: PBE0-D3(BJ) 0.36, r²SCAN-D4 0.27, LC-ωPBE-D3(BJ) 0.44, CCSD(T) 0.29 (on 12). Between like-charged cases that differ only in the ion or the ligand, the 104 changes were off by 29% of their measured mean size, and 99% of the 83 of 0.2 V or more had the right sign. Within one oxidation state, the 46 changes were off by 18% of their measured mean size, and 100% of the 35 of 0.2 V or more had the right sign. The check of ωB97M-V, whose marks were 0.3 V, 50% and 85%, was missed. For the 4 with this case's charges, the mean error was +0.25. For the 6 with this ligand, the mean error was +0.51, with a standard deviation of 0.38. Too few have this ion to give an error for those.", "standard potential against the hydrogen electrode, in V": {"ωB97M-V": 0.03, "PBE0-D3(BJ)": 0.04, "r²SCAN-D4": -0.09, "LC-ωPBE-D3(BJ)": -0.1, "CCSD(T)": 0.12}, "agreement": "The 5 methods differ in sign, and span 0.22. They share the structures and the model of the water, whose errors aren't in that spread.", "in_another_continuum": {"ωB97M-V in C-PCM": -0.01}}], "change_per_unit_of_pH_V": -0.059, "free_energy's_parts_kJ_per_mol, with H₂ as the reductant": {"ωB97M-V energy in a vacuum": 73.7, "ωB97M-V SMD solvation": -67.9, "B3LYP-D4 nuclear motion, with spin and symmetry": -11.3, "total with no outer waters": -5.5, "ωB97M-V change to the model with outer waters": 20.5, "total with 12 outer waters": 15.0}, "species": [{"species": "[GeCl₂(OH)₂(H₂O)]", "spin": "singlet", "coordination_number": 5, "shape": "trigonal bipyramidal", "opposite_each_other": ["Cl and H₂O"], "bonds_to_the_centre": [{"donor": "Cl", "B3LYP-D4_lengths_Å": [2.181, 2.268], "ωB97M-V_bond_orders": [0.83, 0.71]}, {"donor": "OH", "B3LYP-D4_lengths_Å": [1.783, 1.784], "ωB97M-V_bond_orders": [0.77, 0.77]}, {"donor": "H₂O", "B3LYP-D4_lengths_Å": [2.149], "ωB97M-V_bond_orders": [0.3]}], "ωB97M-V_charges_e": {"Ge": 1.44, "Cl, on average": -0.39, "H₂O": 0.21, "OH, on average": -0.44}, "most_positive_proton": {"on": "O", "ωB97M-V_charge_e": 0.445, "B3LYP-D4_bond_length_Å": 0.974}, "ωB97M-V_levels_eV": {"highest filled": -10.88, "lowest empty": 0.253}, "ωB97M-V_dipole_D": 5.44, "ωB97M-V_SMD_solvation_energy_kJ_per_mol": -71.3, "CCSD_T1_diagnostic": 0.0116, "B3LYP-D4_zero_point_energy_kJ_per_mol": 145.5, "symmetry_number": 1, "searched": {"relaxations by the learned potential": 264, "constitutions ranked by DFT": 10, "forms that DFT began to relax": 7}, "other_forms": [{"form": "[GeCl₂(OH)₂]", "spin": "singlet", "shape": "tetrahedral", "donors": {"Cl": 2, "OH": 2}, "free_energy_above_it_with_no_outer_waters_kJ_per_mol": {"ωB97M-V": -18.0, "PBE0-D3(BJ)": -21.6, "r²SCAN-D4": -14.7, "LC-ωPBE-D3(BJ)": -24.4}}], "B3LYP-D4_harmonic_wavenumbers_cm⁻¹": "112 118 146 182 193 204 228 271 296 303 325 337 388 568 656 699 724 956 978 1601 3718 3762 3771 3789", "B3LYP-D4_atoms_Å": "Ge 0.000 0.000 0.000; Cl 1.673 0.857 -1.270; Cl -1.624 0.346 -1.415; O -1.527 -0.769 1.302; O 0.620 -1.670 0.094; O 0.153 1.133 1.368; H 0.851 1.787 1.198; H -1.210 -0.889 2.215; H 1.414 -1.773 -0.459; H -1.894 -1.631 1.038", "forms_compared_with_outer_waters": {"about": "Each is from its own search, and as DFT left it. Their free energies are by ωB97M-V and the learned potential's vibrations, and are unsure by about 10 kJ/mol. ", "forms": [{"form": "[GeCl₂(OH)₂(H₂O)]", "spin": "singlet", "shape": "trigonal bipyramidal", "donors": {"Cl": 2, "H₂O": 1, "OH": 2}, "free_energy_kJ_per_mol": 0}, {"form": "[GeCl₂(OH)₂]", "spin": "singlet", "shape": "tetrahedral", "donors": {"Cl": 2, "OH": 2}, "free_energy_kJ_per_mol": 5}]}, "its_clusters_with_outer_waters": [{"hydrogen_bonds_given_to_the_outer_waters": 4, "hydrogen_bonds_taken_from_them": 3, "ωB97M-V_charge_on_them_e": 0.18, "B3LYP-D4_bonds_to_the_centre_Å": {"Cl": [2.206, 2.307], "OH": [1.782, 1.794], "H₂O": [2.0]}, "ωB97M-V_chemical_potential_less_that_with_no_outer_waters_kJ_per_mol": -5.5}], "the_first_cluster's_B3LYP-D4_atoms_Å": "Ge 0.000 0.000 0.000; Cl 1.629 1.242 -1.060; Cl -1.383 0.143 -1.713; O -1.462 -1.003 0.925; O 1.002 -1.485 0.106; O -0.138 1.107 1.389; H 0.431 1.923 1.369; H -1.259 -1.330 1.865; H 1.948 -1.403 -0.204; H -1.858 -1.784 0.434; O -1.002 -1.985 3.290; H -1.100 -1.352 4.046; H -0.058 -2.258 3.235; O 3.611 -1.699 -0.490; H 3.727 -2.282 -1.256; H 3.876 -2.244 0.293; O 1.460 -2.904 2.455; H 1.284 -2.354 1.656; H 1.079 -3.785 2.212; O 4.139 -3.060 1.839; H 4.387 -3.991 1.726; H 3.200 -3.079 2.150; O -1.393 -0.098 5.208; H -1.678 0.605 4.573; H -2.172 -0.275 5.758; O -2.310 -4.280 2.368; H -2.532 -3.961 1.468; H -1.951 -3.482 2.814; O 0.219 -5.211 1.578; H 0.218 -4.898 0.648; H -0.687 -4.992 1.898; O -0.713 4.179 3.652; H -0.385 4.214 4.564; H -1.233 3.341 3.598; O 1.119 3.466 1.726; H 0.550 3.780 2.471; H 2.010 3.389 2.098; O -2.433 -3.175 -0.237; H -3.083 -3.081 -0.949; H -1.603 -3.522 -0.652; O -1.963 1.747 3.263; H -1.380 1.438 2.521; H -2.864 1.754 2.906; O 0.089 -3.868 -0.897; H 0.464 -2.995 -0.623; H 0.444 -4.052 -1.779"}, {"species": "[GeCl₂(H₂O)]", "spin": "singlet", "coordination_number": 3, "shape": "trigonal pyramidal", "bonds_to_the_centre": [{"donor": "Cl", "B3LYP-D4_lengths_Å": [2.307, 2.308], "ωB97M-V_bond_orders": [0.83, 0.83]}, {"donor": "H₂O", "B3LYP-D4_lengths_Å": [2.188], "ωB97M-V_bond_orders": [0.38]}], "ωB97M-V_charges_e": {"Ge": 0.68, "Cl, on average": -0.45, "H₂O": 0.22}, "most_positive_proton": {"on": "O", "ωB97M-V_charge_e": 0.445, "B3LYP-D4_bond_length_Å": 0.975}, "ωB97M-V_levels_eV": {"highest filled": -9.324, "lowest empty": 0.698}, "ωB97M-V_dipole_D": 8.83, "ωB97M-V_SMD_solvation_energy_kJ_per_mol": -77.6, "CCSD_T1_diagnostic": 0.0125, "B3LYP-D4_zero_point_energy_kJ_per_mol": 69.9, "symmetry_number": 1, "searched": {"relaxations by the learned potential": 132, "constitutions ranked by DFT": 6, "forms that DFT began to relax": 6}, "other_forms": [{"form": "[GeCl₂(H₂O)₂]", "spin": "singlet", "shape": "seesaw", "donors": {"Cl": 2, "H₂O": 2}, "free_energy_above_it_with_no_outer_waters_kJ_per_mol": {"ωB97M-V": 13.8, "PBE0-D3(BJ)": 14.3, "r²SCAN-D4": 13.1, "LC-ωPBE-D3(BJ)": 17.4}}], "B3LYP-D4_harmonic_wavenumbers_cm⁻¹": "113 123 156 161 257 277 320 532 678 1601 3700 3773", "B3LYP-D4_atoms_Å": "Ge 0.000 0.000 0.000; Cl 0.241 1.268 1.913; Cl -1.818 1.108 -0.889; O 1.328 1.378 -1.061; H 2.266 1.265 -0.816; H 1.299 1.271 -2.029", "forms_compared_with_outer_waters": {"about": "Each is from its own search, and as DFT left it. Their free energies are by ωB97M-V and the learned potential's vibrations, and are unsure by about 10 kJ/mol. ", "forms": [{"form": "[GeCl₂(H₂O)]", "spin": "singlet", "shape": "trigonal pyramidal", "donors": {"Cl": 2, "H₂O": 1}, "free_energy_kJ_per_mol": 0}, {"form": "[GeCl₂(H₂O)₂]", "spin": "singlet", "shape": "seesaw", "donors": {"Cl": 2, "H₂O": 2}, "free_energy_kJ_per_mol": 30}]}, "its_clusters_with_outer_waters": [{"hydrogen_bonds_given_to_the_outer_waters": 2, "hydrogen_bonds_taken_from_them": 3, "ωB97M-V_charge_on_them_e": 0.15, "B3LYP-D4_bonds_to_the_centre_Å": {"Cl": [2.342, 2.395], "H₂O": [1.986]}, "ωB97M-V_chemical_potential_less_that_with_no_outer_waters_kJ_per_mol": -3.0}], "the_first_cluster's_B3LYP-D4_atoms_Å": "Ge 0.000 0.000 0.000; Cl 0.749 -1.559 1.579; Cl 0.080 1.887 1.472; O 1.831 0.256 -0.725; H 2.661 0.378 -0.136; H 1.890 0.847 -1.555; O 3.924 0.439 0.768; H 4.105 -0.523 0.899; H 3.587 0.764 1.645; O 1.513 6.797 -0.156; H 1.641 5.855 0.111; H 0.571 6.873 -0.372; O 2.962 1.494 3.076; H 2.031 1.601 2.807; H 3.355 2.390 2.963; O 5.963 3.714 -1.509; H 6.006 3.202 -0.653; H 6.593 3.289 -2.112; O 5.924 2.406 0.830; H 5.329 1.631 0.723; H 5.403 3.008 1.408; O 1.890 1.738 -2.836; H 2.427 2.553 -2.640; H 2.331 1.305 -3.583; O 2.209 4.186 0.416; H 1.545 3.496 0.596; H 2.595 3.973 -0.474; O 3.288 3.869 -2.058; H 4.261 3.749 -1.932; H 3.179 4.818 -2.321; O 3.149 6.586 -2.424; H 4.064 6.667 -2.067; H 2.561 6.760 -1.654; O 3.977 -2.294 1.125; H 4.177 -2.794 0.318; H 3.003 -2.304 1.186; O 4.111 3.898 2.327; H 4.233 4.709 2.842; H 3.426 4.103 1.637; O 5.722 6.474 -1.356; H 6.442 6.901 -1.842; H 5.906 5.507 -1.417"}], "run_times": ["a search by a learned potential (OrbMol-v2, with a cheap continuum), with single points by B3LYP-D4 in C-PCM water in PySCF, 2 runs (3 to 13 atoms): 18 to 64 s each on 8 vCPUs (AMD EPYC).", "relaxation of the likeliest forms by B3LYP-D4 in C-PCM water, in PySCF, 3 runs (12 to 13 atoms): 67 to 163 s each on 8 vCPUs (AMD EPYC).", "a search by a learned potential (OrbMol-v2, with a cheap continuum), with single points and forces by B3LYP-D4 in C-PCM water in PySCF, 2 runs (12 to 13 atoms): 79 to 117 s each on 8 vCPUs (AMD EPYC).", "relaxation of the likeliest forms by B3LYP-D4 in C-PCM water, in PySCF (3 atoms): 17 s on 4 vCPUs (AMD EPYC).", "vibrations by B3LYP-D4 in C-PCM water, in PySCF, 6 runs (2 to 10 atoms): 5 to 199 s each on 4 vCPUs (AMD EPYC, Intel Xeon).", "def2-TZVPD single points in PySCF, in four functionals in SMD water, and in ωB97M-V also in C-PCM and a vacuum, 10 runs (2 to 13 atoms): 5 to 456 s each on 4 vCPUs (AMD EPYC, Intel Xeon).", "a search for forms with more bound waters by a learned potential (OrbMol-v2, with a cheap continuum), with single points by B3LYP-D4 in C-PCM water in PySCF (13 atoms): 32 s on 8 vCPUs (AMD EPYC).", "a search of outer waters by a learned potential (OrbMol-v2, with a cheap continuum), 4 runs (42 to 46 atoms): 345 to 852 s each on 32 vCPUs (AMD EPYC, Intel Xeon).", "relaxation with outer waters by B3LYP-D4 in C-PCM water, in PySCF, 4 runs (42 to 46 atoms): 424 to 914 s each on 16 vCPUs (AMD EPYC, Intel Xeon).", "def2-TZVPD single points in PySCF, in three functionals in SMD water, 4 runs (42 to 46 atoms): 513 to 862 s each on 16 vCPUs (AMD EPYC).", "vibrations with outer waters by B3LYP-D4 in C-PCM water, in PySCF, 3 runs (42 to 46 atoms): 1,326 to 2,029 s each on 32 vCPUs (AMD EPYC).", "relaxation by B3LYP-D4 in C-PCM water, in PySCF (2 atoms): 17 s on 4 vCPUs (AMD EPYC)."]}